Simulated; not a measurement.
{"material": "amorphous SiO₂/largely crystalline HfO₂ with an oxide layer of 75% Pr and 25% Zr", "family": "dipole layers between amorphous silica and largely crystalline hafnia", "design": {"dopant": "Zr", "codopant": "Pr", "share": 75}, "added_cations_1e14_per_cm2": {"Pr": 5.44, "Zr": 1.81}, "method": "Learned potentials made this structure. NEP89 quenched the two films, and PET-MAD relaxed them, and then, with every mass set to 25 u, melted the middle of the stack at 5000 K, held it at 3200 K for 4.5 ps, cooled it to 1400 K in 9 ps and then to 100 K, and relaxed it. r²SCAN in our DFT code at 500 eV (PAW, Γ point, dipole correction) then relaxed it for up to 12 steps, towards 0.12 eV/Å. Atoms tagged 0 stayed where the potentials put them, and those tagged 2 moved as one body. The undoped stacks' and crystalline oxides' values were calculated beforehand in our DFT code, with the same PAW files. A threshold shift is the vacuum step of a blank, which is the same stack with a layer of HfO₂, less this stack's. The learned potential is poor for open 4f shells, so it melted La in place of Pr, and only the DFT relaxation tells the two apart. There Pr is trivalent, with its 4f electrons held in the core, so their levels are left out of the gap.", "check_against_measurements": "This method missed its check: for six elements, differences between mean shifts were 0.32 V off, where 0.25 was allowed and predicting no change gives 0.44. That supports a large change's direction, and not its size. The other quantities are unchecked. No measured shift was compared for Pr. No measured shift was compared for Zr.", "limits": "There is no silicon channel, gate metal or fixed charge, and the layer was put at the interface by hand. The potentials have no explicit long-range electrostatics. PET-MAD's energies favour large dipoles more than r²SCAN's do, so it probably exaggerates differences between layers. The slab's free faces can set its gap. The melt's height is fixed by an assumed volume for each oxide, which the added thickness mostly repeats.", "note": "This is one small glass. Its step scatters from glass to glass by 0.6 to 1.2 V, depending on the layer, so only the mean of many is a prediction. A state's shares are as our DFT code divides it among the atoms, and another division would give other shares.", "caution": "Some of these results are doubtful; see the notes after them.", "zero_of_the_shifts": "The blank only adds HfO₂ to HfO₂, which should shift nothing, yet its vacuum step lies 0.26 ± 0.05 V from that of the stack with no layer, for an unknown cause. So the zero of these shifts is unsure by about that much, and those from the blank were mostly more negative than the measured ones.", "threshold_shift_of_all_cells_V": {"mean": -0.411, "standard_error": 0.062, "cells": 128, "mean_from_the_stack_with_no_layer": -0.146}, "r2SCAN": {"vacuum_step_hafnia_less_silica_eV": 0.423, "slab_gap_eV": 3.856, "highest_filled_state_shares": {"O": 0.95, "Si": 0.0, "Hf": 0.04, "Pr": 0.0, "Zr": 0.0}, "lowest_empty_state_shares": {"O": 0.68, "Si": 0.24, "Hf": 0.01, "Pr": 0.03, "Zr": 0.03}, "threshold_shift_V": -0.97, "largest_force_left_eV_per_angstrom": 0.039, "dopants": {"Pr": {"effective_coordination_number": 5.26, "oxygen_bond_angstrom": 2.392, "share_of_its_oxygens_on_Si": 0.38, "share_of_its_oxygens_on_Hf": 0.62}, "Zr": {"effective_coordination_number": 4.97, "oxygen_bond_angstrom": 2.068, "share_of_its_oxygens_on_Si": 0.36, "share_of_its_oxygens_on_Hf": 0.64}}, "Si_O_Si_bridges": 41, "oxygens_on_one_Si": 14, "O_O_bonds": 0}, "structure_from_the_learned_potentials": {"cell_angstrom": [10.5, 10.5, 30.0], "elements": "O O Si Si O O O O O Si O O O Si Si Si O O Si O Si O O Si O Si O Si O O O O O O O Si Si O Si O Si Si Si O O O Si Si O Si O O O O Si O O Si O O O O O O Si O O O O O Si O Hf O O O O Hf Hf Hf O O O O O Hf O Hf O Hf O O O O Hf Hf O O Hf O O O Hf Hf Hf O O O O Hf O O Hf O O Hf Hf O O O O O O O O Hf O Hf O O O O Hf O O O Hf Hf O Hf O O Hf O O Pr O Pr O O O O O O Zr Pr O Zr O O O Pr Pr Pr O", "tags": "010111000101001111101011001110110110000000100001010000011011101101010011221212221111212121112222121211121222112221121122122111121112122122211212111111111111111111111", "positions_angstrom": [[4.548, 9.423, 6.53], [9.814, 3.457, 9.625], [1.286, 8.733, 9.14], [0.282, 2.213, 10.045], [6.628, 4.281, 15.857], [7.136, 0.299, 17.136], [8.358, 1.677, 8.701], [8.595, 7.397, 7.994], [8.01, 4.345, 7.806], [4.448, 5.37, 10.23], [7.079, 8.586, 6.041], [10.012, 1.063, 10.952], [4.397, 6.359, 8.918], [4.321, 5.8, 7.421], [4.513, 7.12, 12.62], [7.798, 0.523, 15.722], [9.115, 9.253, 9.835], [1.376, 0.601, 13.514], [1.66, 7.091, 13.53], [0.946, 1.65, 8.683], [9.357, 7.659, 9.438], [2.76, 8.645, 8.452], [5.962, 1.416, 9.948], [8.033, 3.497, 15.504], [8.089, 6.135, 5.815], [7.242, 4.876, 6.461], [8.007, 7.39, 13.43], [4.708, 2.449, 9.829], [5.242, 8.555, 12.863], [6.336, 0.711, 5.559], [5.12, 6.266, 11.383], [3.056, 4.763, 10.853], [6.229, 2.314, 7.598], [4.862, 6.433, 14.058], [3.837, 2.258, 11.19], [0.662, 1.818, 7.072], [0.393, 9.435, 6.465], [3.767, 2.085, 8.533], [6.037, 2.273, 6.0], [2.039, 2.406, 6.496], [8.977, 3.139, 8.27], [6.831, 1.205, 8.599], [10.092, 9.928, 10.952], [0.237, 0.528, 6.166], [6.647, 10.227, 7.978], [4.456, 2.57, 5.86], [3.451, 2.866, 7.115], [9.23, 7.586, 12.418], [1.895, 8.942, 6.023], [2.732, 3.382, 11.668], [9.952, 2.892, 6.987], [6.951, 3.549, 5.489], [3.434, 4.455, 7.397], [9.718, 8.455, 5.872], [8.378, 7.651, 6.407], [7.301, 9.813, 14.754], [1.274, 2.862, 11.126], [3.227, 8.516, 6.878], [9.629, 9.209, 12.323], [2.558, 3.394, 13.237], [9.453, 0.51, 15.872], [3.613, 6.975, 6.551], [4.52, 5.538, 16.554], [5.25, 3.999, 9.813], [6.135, 9.835, 6.48], [8.932, 6.983, 10.887], [0.512, 7.299, 9.316], [2.871, 7.241, 12.408], [0.296, 9.447, 8.078], [5.799, 5.492, 6.855], [6.106, 5.49, 16.83], [1.157, 9.558, 10.537], [1.503, 0.182, 22.981], [5.338, 8.936, 22.502], [9.289, 3.603, 20.506], [0.135, 0.186, 24.454], [1.287, 3.712, 20.865], [9.34, 1.932, 24.082], [1.502, 7.182, 22.98], [9.34, 8.93, 24.084], [1.03, 5.485, 18.892], [9.209, 1.744, 18.687], [4.184, 0.189, 20.031], [6.792, 8.845, 18.967], [5.383, 7.185, 24.46], [7.969, 3.545, 19.008], [8.195, 0.182, 24.51], [5.31, 5.281, 20.381], [2.615, 1.932, 22.698], [10.254, 5.475, 20.399], [4.058, 3.623, 20.7], [8.837, 3.437, 16.954], [0.136, 7.185, 24.455], [8.195, 3.683, 24.508], [4.088, 8.931, 24.085], [6.752, 7.182, 22.986], [3.636, 5.657, 19.354], [0.088, 5.438, 22.497], [0.136, 1.787, 17.078], [7.863, 1.932, 22.698], [1.31, 7.221, 20.852], [6.553, 0.172, 20.843], [6.441, 8.066, 14.578], [1.503, 3.682, 22.981], [5.343, 8.976, 20.352], [8.194, 7.181, 24.511], [5.384, 0.184, 24.459], [7.864, 5.433, 22.697], [9.259, 9.26, 18.446], [5.115, 1.94, 20.302], [7.866, 8.932, 22.698], [5.384, 3.684, 24.46], [4.087, 5.432, 24.086], [1.163, 2.282, 18.759], [7.556, 1.996, 15.019], [4.088, 1.931, 24.087], [7.784, 0.193, 19.104], [6.144, 7.086, 20.835], [0.088, 8.937, 22.498], [5.337, 5.437, 22.503], [4.017, 8.316, 18.993], [0.135, 3.684, 24.453], [2.942, 3.683, 24.508], [9.481, 7.14, 16.831], [6.351, 5.087, 18.41], [0.025, 1.865, 20.417], [6.649, 3.791, 20.762], [6.752, 0.181, 22.987], [2.33, 4.202, 17.18], [3.915, 1.164, 15.526], [9.287, 7.364, 20.261], [2.943, 0.182, 24.509], [2.335, 7.224, 19.06], [0.088, 1.937, 22.496], [2.616, 8.933, 22.694], [1.242, 0.239, 20.89], [9.339, 5.432, 24.083], [6.751, 3.683, 22.986], [5.336, 1.938, 22.502], [2.593, 3.795, 19.17], [1.281, 8.941, 18.785], [2.942, 7.182, 24.508], [0.002, 9.106, 20.333], [2.615, 5.433, 22.696], [1.48, 0.375, 16.834], [3.489, 3.374, 15.517], [3.946, 2.344, 18.515], [0.287, 8.966, 16.452], [8.859, 5.417, 18.806], [6.776, 6.931, 16.432], [6.647, 1.979, 18.994], [1.943, 8.381, 14.511], [9.07, 4.134, 14.484], [2.007, 7.191, 17.02], [3.49, 7.049, 15.707], [3.362, 10.327, 13.816], [0.157, 6.937, 12.953], [8.275, 7.419, 18.424], [4.589, 8.689, 15.592], [0.824, 2.903, 15.606], [9.228, 0.184, 20.609], [0.283, 5.188, 16.535], [0.155, 2.329, 13.508], [3.595, 0.151, 17.741], [2.015, 5.887, 14.577]]}, "structure_after_r2SCAN": {"cell_angstrom": [10.5, 10.5, 30.0], "elements": "O O Si Si O O O O O Si O O O Si Si Si O O Si O Si O O Si O Si O Si O O O O O O O Si Si O Si O Si Si Si O O O Si Si O Si O O O O Si O O Si O O O O O O Si O O O O O Si O Hf O O O O Hf Hf Hf O O O O O Hf O Hf O Hf O O O O Hf Hf O O Hf O O O Hf Hf Hf O O O O Hf O O Hf O O Hf Hf O O O O O O O O Hf O Hf O O O O Hf O O O Hf Hf O Hf O O Hf O O Pr O Pr O O O O O O Zr Pr O Zr O O O Pr Pr Pr O", "tags": "010111000101001111101011001110110110000000100001010000011011101101010011221212221111212121112222121211121222112221121122122111121112122122211212111111111111111111111", "positions_angstrom": [[4.548, 9.423, 6.53], [9.818, 3.457, 9.615], [1.286, 8.733, 9.14], [0.284, 2.217, 10.05], [6.783, 4.343, 15.715], [7.306, 0.307, 17.051], [8.358, 1.677, 8.701], [8.595, 7.397, 7.994], [8.01, 4.345, 7.806], [4.474, 5.374, 10.224], [7.079, 8.586, 6.041], [10.017, 1.074, 10.955], [4.397, 6.359, 8.918], [4.321, 5.8, 7.421], [4.495, 7.153, 12.57], [7.891, 0.531, 15.603], [9.146, 9.266, 9.837], [1.476, 0.572, 13.287], [1.648, 7.079, 13.486], [0.946, 1.65, 8.683], [9.358, 7.671, 9.445], [2.76, 8.645, 8.452], [5.96, 1.419, 9.939], [8.146, 3.497, 15.386], [8.089, 6.135, 5.815], [7.242, 4.876, 6.461], [7.978, 7.379, 13.38], [4.719, 2.462, 9.826], [5.161, 8.616, 12.809], [6.336, 0.711, 5.559], [5.145, 6.288, 11.356], [3.068, 4.768, 10.799], [6.229, 2.314, 7.598], [4.88, 6.455, 13.984], [3.847, 2.28, 11.175], [0.662, 1.818, 7.072], [0.393, 9.435, 6.465], [3.767, 2.085, 8.533], [6.037, 2.273, 6.0], [2.039, 2.406, 6.496], [8.977, 3.139, 8.27], [6.831, 1.205, 8.599], [10.12, 9.936, 10.978], [0.237, 0.528, 6.166], [6.647, 10.227, 7.978], [4.456, 2.57, 5.86], [3.451, 2.866, 7.115], [9.216, 7.571, 12.392], [1.895, 8.942, 6.023], [2.751, 3.404, 11.638], [9.952, 2.892, 6.987], [6.951, 3.549, 5.489], [3.434, 4.455, 7.397], [9.718, 8.455, 5.872], [8.378, 7.651, 6.407], [7.304, 9.843, 14.655], [1.286, 2.889, 11.106], [3.227, 8.516, 6.878], [9.623, 9.191, 12.314], [2.602, 3.452, 13.204], [9.553, 0.52, 15.69], [3.613, 6.975, 6.551], [4.629, 5.481, 16.429], [5.276, 4.006, 9.787], [6.135, 9.835, 6.48], [8.903, 6.978, 10.858], [0.512, 7.299, 9.316], [2.855, 7.199, 12.356], [0.296, 9.447, 8.078], [5.799, 5.492, 6.855], [6.215, 5.506, 16.708], [1.171, 9.569, 10.523], [1.665, 0.226, 22.878], [5.5, 8.98, 22.399], [9.424, 3.617, 20.426], [0.296, 0.23, 24.351], [1.436, 3.745, 20.763], [9.502, 1.975, 23.978], [1.664, 7.226, 22.877], [9.502, 8.974, 23.981], [1.143, 5.526, 18.823], [9.322, 1.774, 18.597], [4.318, 0.197, 20.004], [6.923, 8.874, 18.857], [5.545, 7.229, 24.357], [8.097, 3.567, 18.931], [8.357, 0.225, 24.406], [5.46, 5.318, 20.286], [2.777, 1.976, 22.594], [10.373, 5.488, 20.322], [4.22, 3.664, 20.597], [8.966, 3.452, 16.828], [0.297, 7.229, 24.351], [8.356, 3.726, 24.405], [4.249, 8.974, 23.982], [6.913, 7.226, 22.883], [3.776, 5.706, 19.277], [0.249, 5.482, 22.394], [0.207, 1.791, 16.978], [8.025, 1.976, 22.595], [1.476, 7.287, 20.756], [6.702, 0.197, 20.737], [6.442, 8.094, 14.538], [1.664, 3.726, 22.877], [5.494, 9.001, 20.258], [8.356, 7.225, 24.408], [5.545, 0.228, 24.356], [8.025, 5.477, 22.594], [9.408, 9.282, 18.37], [5.242, 1.954, 20.203], [8.027, 8.975, 22.595], [5.545, 3.728, 24.357], [4.249, 5.475, 23.983], [1.249, 2.369, 18.618], [7.593, 2.009, 14.942], [4.25, 1.975, 23.984], [7.919, 0.22, 19.008], [6.324, 7.117, 20.72], [0.25, 8.98, 22.394], [5.499, 5.481, 22.4], [4.145, 8.349, 18.901], [0.296, 3.727, 24.349], [3.104, 3.727, 24.405], [9.528, 7.13, 16.759], [6.484, 5.124, 18.282], [0.165, 1.902, 20.316], [6.808, 3.842, 20.653], [6.914, 0.225, 22.884], [2.472, 4.307, 17.128], [3.993, 1.14, 15.525], [9.453, 7.396, 20.175], [3.105, 0.226, 24.406], [2.465, 7.243, 18.982], [0.249, 1.981, 22.392], [2.778, 8.976, 22.591], [1.399, 0.291, 20.767], [9.501, 5.476, 23.979], [6.913, 3.726, 22.883], [5.498, 1.981, 22.399], [2.733, 3.827, 19.088], [1.462, 9.007, 18.674], [3.104, 7.226, 24.404], [0.162, 9.154, 20.238], [2.777, 5.476, 22.593], [1.542, 0.397, 16.73], [3.533, 3.334, 15.465], [4.02, 2.317, 18.456], [0.379, 8.955, 16.435], [8.979, 5.428, 18.744], [6.805, 6.975, 16.303], [6.768, 2.008, 18.893], [1.929, 8.37, 14.454], [9.186, 4.06, 14.327], [2.048, 7.196, 16.95], [3.526, 6.968, 15.662], [3.423, 10.258, 13.864], [0.15, 6.917, 12.89], [8.398, 7.434, 18.383], [4.56, 8.656, 15.56], [0.993, 2.932, 15.565], [9.379, 0.218, 20.515], [0.394, 5.193, 16.506], [0.3, 2.375, 13.469], [3.591, 0.102, 17.747], [1.992, 5.875, 14.539]]}, "notes_on_the_results": {"known_limit": "Where our DFT code holds a lanthanide's 4f shell in the core, it uses pslibrary's PAW files with an added f projector. That projector was set by agreement with VASP, so a repeat in VASP isn't wholly independent. "}, "run_times": ["melt and quench of 2 cells with the learned potential PET-MAD, 64 runs (165 atoms): 2,134 to 5,197 s each on 4 vCPUs (AMD EPYC, Intel Xeon).", "r²SCAN relaxation in our DFT code, 128 runs (165 atoms): 143 to 984 s each on 16 vCPUs (AMD EPYC, Intel Xeon).", "HSE06 single point in our DFT code, 4 runs (165 atoms): 661 to 1,002 s each on 16 vCPUs (AMD EPYC, Intel Xeon)."]}